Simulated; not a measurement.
{"material": "amorphous Ge₄₇As₈Se₄₅", "nominal_atomic_percent": {"As": 8.0, "Ge": 47.0, "Se": 45.0}, "how_its_cells_were_made": "A learned potential (a NEP) cooled 6 melts of about 100 atoms (starting temperature 1200 K) at 0.7 K/ps, under 0.3 GPa, and another, PET-MAD, annealed them. VASP, in r²SCAN+rVV10 without spin, then relaxed each glass's atoms and volume at 0 K. The melts were cooled under a load, which was chosen to bring six trial glasses near their measured densities. So fast a quench leaves more disorder than a real glass has, and the composition may really crystallise or unmix.", "cell": "Number 4 of 6. One cell's values scatter about the glass's.", "atoms_in_the_cell": {"As": 8, "Ge": 47, "Se": 45}, "structure": {"method": "A learned potential's quench, last relaxed in r²SCAN+rVV10 by our DFT code.", "cubic_cell_side_angstrom": 13.843, "positions_angstrom": {"As": [[4.81, 13.26, 13.52], [6.61, 1.17, 13.21], [12.13, 11.56, 0.97], [8.48, 7.18, 3.63], [3.18, 2.21, 12.11], [4.68, 6.71, 3.03], [5.55, 2.58, 11.46], [13.63, 11.46, 12.81]], "Ge": [[10.84, 12.52, 8.94], [5.55, 0.75, 9.8], [12.82, 1.32, 6.19], [6.09, 2.49, 3.3], [10.07, 6.75, 5.52], [6.44, 6.6, 4.75], [5.82, 2.94, 0.92], [1.4, 0.29, 11.16], [2.36, 5.66, 0.54], [3.44, 3.39, 0.46], [9.11, 6.35, 10.95], [1.22, 9.75, 13.81], [7.9, 10.95, 11.95], [0.49, 9.68, 7.11], [12.35, 5.95, 2.83], [7.07, 4.49, 5.95], [11.2, 2.42, 0.92], [6.7, 11.7, 0.11], [8.64, 5.03, 2.39], [0.09, 4.39, 8.08], [6.28, 0.45, 6.18], [9.52, 0.61, 7.75], [10.19, 13.81, 12.24], [2.51, 10.09, 2.21], [0.85, 5.05, 2.55], [3.61, 7.95, 7.07], [7.88, 6.92, 8.78], [9.94, 11.78, 13.66], [3.0, 13.04, 7.67], [13.75, 12.05, 3.46], [4.8, 9.16, 2.72], [5.94, 8.52, 6.19], [5.61, 2.75, 7.22], [4.0, 7.04, 9.84], [3.23, 1.29, 4.44], [11.8, 8.5, 9.33], [9.13, 8.78, 11.78], [13.05, 0.69, 3.75], [4.85, 12.54, 11.08], [11.78, 9.14, 0.97], [1.8, 3.96, 10.97], [0.38, 2.54, 2.47], [8.26, 9.87, 2.66], [13.15, 11.46, 5.88], [2.92, 7.24, 4.7], [3.98, 7.64, 13.64], [11.28, 8.54, 6.84]], "Se": [[6.38, 9.35, 0.91], [11.93, 0.13, 10.65], [5.86, 10.46, 10.7], [10.88, 10.65, 5.8], [10.81, 1.11, 2.86], [13.7, 2.96, 10.1], [11.0, 10.01, 10.98], [5.56, 0.19, 3.76], [2.37, 12.19, 3.37], [11.43, 6.3, 10.13], [2.7, 12.1, 10.11], [2.57, 1.59, 1.94], [2.72, 9.09, 12.14], [11.75, 8.24, 3.18], [5.44, 12.44, 7.41], [1.29, 8.54, 3.49], [10.77, 4.94, 1.14], [13.45, 7.63, 6.31], [0.98, 2.49, 6.52], [9.73, 2.28, 12.93], [1.6, 5.25, 4.8], [9.06, 5.33, 7.21], [4.87, 6.07, 12.05], [6.14, 10.3, 4.43], [8.34, 3.22, 4.02], [13.38, 2.2, 0.23], [0.18, 9.43, 9.46], [3.58, 1.49, 8.63], [5.83, 5.73, 8.58], [13.07, 13.19, 7.63], [8.53, 13.69, 5.69], [7.61, 1.91, 8.87], [2.58, 5.02, 8.98], [2.74, 10.19, 6.68], [10.96, 2.5, 7.11], [8.39, 13.03, 10.78], [13.44, 7.95, 13.68], [1.37, 13.12, 13.44], [8.39, 12.56, 1.61], [7.82, 9.02, 7.6], [11.53, 4.98, 4.84], [9.58, 8.45, 0.34], [7.06, 4.98, 0.61], [4.4, 3.52, 4.62], [0.83, 5.41, 12.54]]}}, "density": {"method": "The volume that VASP's r²SCAN+rVV10 gave after the learned potential's quench.", "known_error": "It was about 4% under the measured density in 32 chalcogenide glasses and films.", "g_per_cm3": 4.74}, "thermal_conductivity": {"method": "Calculated by the harmonic theory of Allen and Feldman, in r²SCAN+rVV10 without spin, by our plane-wave PAW DFT code. That relaxed the cell's atoms again at its volume, to 0.003 eV/Å, and found its force constants by perturbation theory, at 300 eV and Γ. They were interpolated to 4×4×4 wavevectors, with the long-ranged forces of the Born charges. A mode's diffusivity sums its couplings to the others by the heat flux, and we gave that sum's delta function a Gaussian's standard deviation of 0.43 meV, which is four spacings of the lower half of the modes. The modes have Bose–Einstein statistics, and the structure is frozen at every temperature. Anharmonicity, the long free paths of sound waves, any electrons' heat and a film's interfaces are left out.", "known_error": "It usually reads low, and it failed its check on changes. For about 35 chalcogenide glasses and films at room temperature, it gave a median of about 0.75 of the measured value, and 0.6 to 1.15 for eight in ten. Most bulk selenides read about 0.7, as did Ge₂Sb₂Te₅, the best-measured film, while one laboratory's films and two Te-rich glasses mostly read high. It followed the changes among bulk Ge–Ga–Se glasses, but among like tellurides it did worse than assuming none. Other temperatures are unchecked, and many such glasses soften or crystallise below 600 K.", "at_300_k_w_per_m_k": 0.202, "along_x_y_and_z_at_300_k_w_per_m_k": [0.221, 0.174, 0.21], "by_temperature_w_per_m_k": {"100 K": 0.177, "150 K": 0.191, "200 K": 0.197, "250 K": 0.2, "300 K": 0.202, "400 K": 0.204, "500 K": 0.204, "600 K": 0.205}}, "dielectric_response": {"method": "Perturbation theory in r²SCAN+rVV10 by our DFT code, on one shifted k-point, with the ions' part from the harmonic modes at Γ. One soft mode can dominate that part in a cell.", "known_error": "These weren't checked against measurements, and defect levels in a quenched cell's gap can inflate them. In 99 chalcogenide cells the electronic constant was a median 6% above that of a method in VASP, and the static one 9%. In this cell, the program warned that the k-points may be too few for this response.", "electronic_dielectric_constant": 11.8, "static_dielectric_constant": 19.9, "mean_born_charges_e": {"As": -0.35, "Ge": 1.88, "Se": -1.9}}, "run_times": ["r²SCAN+rVV10 relaxation, perturbation theory with a field and Allen–Feldman sums in our DFT code (100 atoms): 972 s on 16 vCPUs (AMD EPYC)."]}